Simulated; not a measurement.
{"formula": "CsTmZnSe3", "space_group": "Cmcm", "property": "point defect", "of": {"defect": "Mg on Tm's site"}, "method": {"name": "r²SCAN+rVV10 supercell at one k-point, searched from several starting structures in PBEsol, corrected for its size, and set against HSE06's band edges", "program": "VASP 6.6.1, with our DFT code for the band edges and the permittivity, and pydefect 0.10.1 for the correction", "known_error": "Twenty-four acceptors' levels were 0.26 eV from measured ones on average, and mostly too deep, and localised holes were up to 0.8 eV too deep; formation energies were 0.5 eV off for Schottky and Frenkel pairs, nearly all in halides, and a like calculation of neutral oxygen vacancies was 0.8 eV off."}, "notes": ["Charges from +1 to −1 were calculated, in a supercell of 48 atoms whose images lie 10.0 Å apart. There, at one mean-value k-point, away from Γ, VASP relaxed nine defect structures with PBEsol, and then, with r²SCAN+rVV10, the best at each charge that the defect held. A relaxation stops, often at its first step in the second functional, once it is predicted to gain under 4 meV more in the first or 8 meV in the second, and that gain is counted. One that runs out of steps may have up to 50 meV left. The size correction (after Kumagai and Oba) uses a static permittivity of 6.7 to 12.2 by axis.", "The competing phases have Tm only as trivalent, so a real phase with another valence could raise the defect's least cost.", "The remaining notes are on the crystal's structure and ground state.", "Tm is calculated as trivalent, with its 4f electrons held in the core, so their moment and levels are left out. Its PAW file is pslibrary's, regenerated with an added f projector that was set by agreement with VASP.", "Tm's empty 4f level may really lie below the conduction band, and narrow the gap.", "The gap in r²SCAN+rVV10 is usually too narrow, unless a real 4f level lies inside it."], "caution": "Some of these results are doubtful; see the notes after them.", "structure": {"cell": {"a": 4.08, "b": 15.806, "c": 10.761}, "sites": [["Cs", "4c", 0, 0.2583, 0.25], ["Tm", "4a", 0, 0, 0], ["Zn", "4c", 0, 0.5407, 0.25], ["Se", "4c", 0, 0.946, 0.25], ["Se", "8f", 0, 0.3822, 0.5556]], "relaxed_in": "r²SCAN+rVV10", "starting_structure": "a measured one from the Crystallography Open Database"}, "values": {"host_band_gap_eV": 3.07, "stable_charges": [0, -1], "further_charges_may_be_stable": true, "transition_levels": [{"charges": "0/-1", "above_valence_band_eV": 0.64, "below_conduction_band_eV": 2.43, "kind": "hole localised at the defect"}], "formation_energy_with_fermi_level_at_valence_band_top_eV": {"+1": 0.64, "0": 0.52, "-1": 1.16}, "formation_energy_with_fermi_level_in_mid_gap_eV": -0.38, "growth_for_these_energies": {"favours_the_defect": "most", "chemical_potentials_from_elements_at_0_K_eV": {"Mg": -2.87, "Tm": -5.72}, "in_equilibrium_with": ["solid Cs₂Se₅ from the Materials Project", "solid MgSe from the Materials Project", "solid Cs₂Mg₃Se₄ (structure by analogy)", "solid Cs₂Zn₃Se₄ (structure by analogy)"]}, "unpaired_electrons_outside_4f_shells": {"0": 1, "-1": 0}, "capture_of_a_carrier": {"charge_before": 0, "captures": "electron", "zero_phonon_line_eV": 2.43, "relaxation_energy_eV": 0.9, "mean_phonon_energy_meV": 18, "huang_rhys_factor": 50.4, "classical_barrier_to_nonradiative_capture_eV": 0.65, "emission_peak_if_radiative_eV": 1.53, "emission_width_at_300_K_eV": 0.52}}, "ground_state": {"method": "r²SCAN+rVV10", "program": "our DFT code", "energy_above_hull_meV_per_atom": 0, "magnetic_order_without_4f_moments": "none"}, "notes_on_the_results": {"notes": ["Aligned by the mean electrostatic potential, HSE06's valence-band top lies 0.29 eV below r²SCAN+rVV10's, and its conduction-band bottom 0.19 eV above r²SCAN+rVV10's, whose gap is 2.59 eV with the supercell's settings. The 4f electrons of Tm are held in the core, so any band edge, level or trapping that they would bring is left out. Unless it is said below, a deep level stays put while those edges move, so its depth changes by that edge's shift.", "At the level (0/−1) the hole is localised on a pair of Se that were 3.87 Å apart. Its energy is taken from the orbital that it empties, in the distorted cell with that orbital filled, since r²SCAN would spread it out, and moves with the valence-band top from r²SCAN to HSE06. It isn't known whether the defect can turn positive, since no starting structure put a second hole into the first one's distortion.", "At a charge of −1, it has 6 Se at 2.77 to 2.82 Å and 4 Zn at 3.41 Å, where Tm had 6 Se at 2.82 Å and 4 Zn at 3.44 Å. At a charge of 0 the defect has the localised hole. It is shared by two Se, which close from 3.87 to 3.26 Å and hold 42% of its orbital each.", "At a charge of +1 it or the atoms near it can rearrange, but the best such structure that was found misses being stable by 0.12 eV where it comes nearest: it has 6 Se at 2.55 to 2.85 Å and 2 Zn at 3.19 Å, where Tm had 6 Se at 2.82 Å and 4 Zn at 3.44 Å (of which 2 Zn are now 3.77 Å away), and lies 0.5 Å off the site, and 2 Se atoms have moved 0.7 to 0.8 Å towards the defect's site, and two Se have formed a bond of 2.44 Å.", "At a charge of 0 the defect can capture an electron from the conduction-band bottom, which frees 2.43 eV. The atoms then move, by 6.2 amu^½ Å in mass-weighted distance, and give 0.90 eV to phonons, so the emission peaks at 1.53 eV. Of that relaxation, 0.18 eV is the correction for the cell's size, mostly for the ions' polarisation beyond it. The motion and its forces are only those within the cell. By the forces that set off that motion, the phonons' mean energy is 18 meV, and so the Huang–Rhys factor is 50. That makes the band 0.30 eV wide at half its height in the cold, and 0.52 eV at 300 K. The two states' parabolas cross 0.65 eV up, which is the classical barrier to capture without light. Any error in HSE06's gap passes into these energies. Stiff modes rule the phonons' mean energy, so the Huang–Rhys factor is a lower bound. In our tests in GaN, this method's emission peaks were 0.15 to 0.9 eV too low.", "With the Fermi level less than 1.91 eV below the conduction-band bottom its energy is below zero, so it would form until it had pushed the Fermi level back.", "Only the nearest neighbours are listed, so longer bonds may be left out. HSE06 often makes so wide a gap too narrow, by a few tenths of an eV or, in the widest, by over 2 eV, so levels may lie further from one edge or both than is given, and one just inside the true gap may be missed. The edges' error also passes into the formation energies of charged states, and of those with a shallow or localised carrier."]}, "run_times": {"this_property": ["Our DFT code, r²SCAN single point, 2 runs (12 atoms): 14 s (48 k-points) and 20 s (120 k-points) on 4 vCPUs (Intel Xeon).", "Our DFT code, r²SCAN single point with band energies (12 atoms, 48 k-points, bands at 52 k-points): 13 s on 16 vCPUs (Intel Xeon).", "Our DFT code, r²SCAN single point with band energies, 2 runs (12 atoms): 13 s (48 k-points, bands at 8 k-points) and 27 s (81 k-points, bands at 4 k-points) on 4 vCPUs (Intel Xeon).", "Our DFT code, HSE06 single point with band energies (12 atoms, 48 k-points, bands at 1 k-point): 2.8 min on 16 vCPUs (Intel Xeon).", "Our DFT code, r²SCAN DFPT Γ-point phonons, permittivity and Born charges with their ground state (12 atoms, 81 k-points, 768-point k-mesh for the field's response in a reduced basis): 26 min on 16 vCPUs (Intel Xeon).", "pydefect, finite-size charge corrections, 13 runs: 2 to 3 s each on 4 vCPUs, summing to 29 s.", "Its runs, timed or not, include those on the perfect crystal, and any on an element, but not those behind its hull of competing phases."]}}